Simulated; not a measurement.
{"formula": "Mn2Mo3O8", "space_group": "P6_3mc", "property": "the band gap as a Kohn–Sham gap plus an explicit derivative discontinuity", "method": {"name": "the GLLB-SC potential, starting from the crystal as relaxed in r²SCAN+U (U = 1.7 eV on Mn and 2.7 eV on Mo)", "program": "GPAW 26.7.0", "run_in": "GLLB-SC", "in_general": "Kuisma and colleagues' potential (2010) models exact exchange, and jumps when an electron is added. It runs self-consistently on the ground state's structure, in any antiferromagnetic order, without spin–orbit coupling. Against measured gaps (Tran and Blaha's list, 2017), at measured cells, ours err by 0.35 eV without bias for 29 common s–p semiconductors. They average 0.8 eV too high for 19 wide-gap insulators, and 0.9 too low for four copper(I) compounds. GPAW gives the levels and the discontinuity, and our own scripts find the band edges. Any check in JDFTx uses pseudopotentials from an atomic solver of our own, since it can't read GPAW's files.", "caveats": ["GLLB-SC is erratic for antiferromagnets. In our tests Fe₂O₃'s gap lay 2.8 eV over the measured one, and those of MnO, Cr₂O₃, CoO and NiO 0.3 to 1.3 under."]}, "notes": ["GLLB-SC is erratic for antiferromagnets. In our tests Fe₂O₃'s gap lay 2.8 eV over the measured one, and those of MnO, Cr₂O₃, CoO and NiO 0.3 to 1.3 under. Where a second program found a gap too, that differed from GPAW's by up to 0.9 eV."], "structure": {"cell": {"a": 5.799, "c": 10.303}, "sites": [["Mn", "2b", "1/3", "2/3", 0], ["Mn", "2b", "1/3", "2/3", 0.4381], ["Mo", "6c", 0.1453, 0.8547, 0.7021], ["O", "2a", 0, 0, 0.0637], ["O", "2b", "1/3", "2/3", 0.8031], ["O", "6c", 0.1644, 0.8356, 0.3159], ["O", "6c", 0.4876, 0.5124, 0.5929]], "relaxed_in": "r²SCAN+U (U = 1.7 eV on Mn and 2.7 eV on Mo)", "starting_structure": "a measured one from the Crystallography Open Database"}, "values": {"band_gap_in_GLLB-SC_in_eV": 2.55, "excess_of_the_least_direct_gap_over_the_band_gap_in_GLLB-SC_in_eV": 0.03}, "notes_on_the_results": {"notes": ["Band gap in GLLB-SC, by GPAW, on the structure and in the magnetic order that r²SCAN+U gave: 2.55 eV, indirect, from K to M. The least direct gap is 2.57 eV, at a point near k = (0.46, 0.07, 0). Here k is in the reciprocal axes of the conventional cell.", "The Kohn–Sham levels lie 1.90 eV apart, and the derivative discontinuity raises the empty ones by 0.65 eV.", "Band gap in r²SCAN+U itself, by our DFT code in the ground state: 1.98 eV, direct, at M.", "Moments within atomic spheres in GLLB-SC: Mn 4.64 μB (r²SCAN+U has 4.03 to 4.17)."]}, "run_times": {"this_calculation": ["GPAW, GLLB-SC ground state and band-edge search (26 atoms, 48 k-points, spin-polarised): 74 min on 16 vCPUs (AMD EPYC)."]}}